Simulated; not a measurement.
{"formula": "Ca4AuZn3", "space_group": "Pmm2", "property": "orbital make-up of the electronic states", "method": {"name": "r²SCAN, with Löwdin's projections of the states", "program": "our DFT code", "known_error": "In our tests on 61 crystals, our DFT code and VASP agreed within 0.05 eV on a centre and 1 point on a share nine times in ten, but another choice of orbitals often changes a share by 10 to 60% of itself, and typically moves a centre by 0.1 eV, or by 0.3 for an early metal's d and 0.7 for a metal's p."}, "notes": ["Our DFT code projects the states on free atoms' orbitals, made orthogonal by Löwdin's method, and our own script averages over energy, so counts and shares are approximate.", "A shell's centre is the mean energy of the middle 80% of its filled states, over all its element's atoms, and its marks are the means around their 10% and 90% points. Its count includes its share of the bonds, so a formally empty shell has one too.", "In our tests against measurement (in arXiv:1505.05245 and arXiv:2007.11150), r²SCAN put the d states of Zn and Cd 1.6 to 3.2 eV too high.", "Energies are from the Fermi level, and states are counted down to −12 eV, or −17 for Zn 3d. A shell may have gaps between its marks, so its centre is a mean and needn't be a level. Weight in a distant band can pull a mark far out, and the centre too.", "Densities of states are of both spins, and are converged to about 5%, except beside narrow peaks and in dips. Those at the Fermi level are averaged over about 0.1 eV, so beside a steep edge they take in its tail.", "The empty d shell of Ca is projected on for the shares, and not for the counts.", "The d shell of Ca is wide enough to take in part of the neighbours' states, so its weight at the Fermi level can be too high.", "These states are calculated without spin–orbit coupling, which would split Au 5d."], "caution": "Some of these results are doubtful; see the notes after them.", "structure": {"cell": {"a": 4.237, "b": 4.393, "c": 11.143}, "sites": [["Ca", "1a", 0, 0, 0], ["Ca", "1b", 0, 0.5, 0.2941], ["Ca", "1c", 0.5, 0, 0.5078], ["Ca", "1d", 0.5, 0.5, 0.7927], ["Au", "1a", 0, 0, 0.7164], ["Zn", "1b", 0, 0.5, 0.5841], ["Zn", "1c", 0.5, 0, 0.2104], ["Zn", "1d", 0.5, 0.5, 0.0871]], "relaxed_in": "r²SCAN", "starting_structure": "a calculated one from the Alexandria database"}, "values": {"filled_shells": {"Au 5d": {"electrons_per_atom": 9.8, "centre_eV": -4.93, "lower_mark_eV": -5.5, "upper_mark_eV": -4.5}, "Zn 3d": {"electrons_per_atom": 10.0, "centre_eV": -7.41, "lower_mark_eV": -7.6, "upper_mark_eV": -7.1}}, "states_at_the_fermi_level_per_eV_per_atom": 0.68, "mean_states_per_eV_per_atom_in_ranges_from_the_fermi_level": {"−1.5 to 0 eV": 0.46, "−0.3 to 0 eV": 0.63, "0 to 0.3 eV": 0.76, "0 to 1.5 eV": 0.77}, "shares_at_the_fermi_level_percent": {"Ca 3d": 48, "Au 5d": 1, "the rest": 51}, "states_at_the_fermi_level_per_eV_per_atom_of_its_element": {"Ca 3d": 0.65, "Au 5d": 0.042, "Zn 3d": 0.006}}, "ground_state": {"method": "r²SCAN", "program": "our DFT code", "energy_above_hull_meV_per_atom": 20, "magnetic_order": "none"}, "notes_on_the_results": {"notes": ["Within 1.5 eV of the Fermi level the density of states, per eV and atom and averaged over about 0.1 eV, is highest (0.90) at +1.20 eV. Within 1.5 eV of the Fermi level it is lowest (0.34) at −1.15 eV.", "The rest of the states lies in shells that aren't named, such as most elements' outer s, or in no orbital, as between the atoms. At the Fermi level it is so large that the named shells are a poor description. Most metals' empty p shells aren't projected on, so their neighbours' counts and shares take in part of that weight."]}, "run_times": {"this_property": ["Our DFT code, r²SCAN single point with density of states, 2 runs (8 atoms, 288 k-points, 1,440-point k-mesh for the density of states): 45 s each on 16 vCPUs (AMD EPYC).", "Of these, the runs added for the analysis of the shells (methods run: r²SCAN) used 12 vCPU-minutes.", "Of these, the runs added for the analysis of the Fermi level (methods run: r²SCAN) used 12 vCPU-minutes.", "A calculation may also rest on runs that weren't added for it."]}}